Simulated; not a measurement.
{"formula": "Na3Ce3SnS8", "space_group": "R-3m", "property": "Mössbauer parameters", "of": {"nucleus": "119Sn"}, "method": {"name": "r²SCAN+rVV10", "program": "dft", "known_error": "These runs use the DFT code's usual PAW data, as the ground state did."}, "notes": ["The parameters are for atoms at rest. Velocities are for the γ ray of 23.87 keV. The splitting has the sign of eQVzz, for the excited level's tabulated quadrupole moment Q of −132 mb (Stone, IAEA, INDC(NDS)-0833, 2021).", "The hyperfine field rests on the calculated magnetic order, leaves out its orbital and dipolar parts, and isn't given as a value. At Sb in Pd₂MnSb it was 15% too large (Phys. Rev. C 13, OSTI 7362589).", "The isomer shift is against CaSnO₃ or SnO₂, from the density at the nucleus by a straight line that is fitted to the measured shifts of 27 sites. How well it ranks similar crystals hasn't been tested.", "Spin–orbit coupling is left out, which can move the gradients at and beside Ce and Sn. In our tests it moved some heavy elements' by next to nothing, and Bi's in Bi₂Se₃ by over half.", "The gradients are those of the magnetic state, whose order, uneven filling of the orbitals or slight distortion can give a site a gradient or an asymmetry that the structure's symmetry forbids.", "The remaining notes are on the crystal's structure and ground state.", "r²SCAN leaves the 4f electron of trivalent Ce at the Fermi level, which can make an insulator a metal. A partly filled 4f shell has several states in r²SCAN, and a calculation can end in one that is up to 0.1 eV per atom above the lowest.", "r²SCAN+rVV10 can give a metal moments that are too large, or that the real one lacks, and can choose the wrong order."], "caution": "The crystal's structure or ground state is in some doubt; see the notes after the results.", "structure": {"cell": {"a": 8.138, "c": 19.667}, "sites": [["Na", "9d", 0.5, 0, 0.5], ["Ce", "9e", 0.5, 0, 0], ["Sn", "3a", 0, 0, 0], ["S", "6c", 0, 0, 0.2543], ["S", "18h", 0.1781, 0.8219, 0.5915]], "relaxed_in": "r²SCAN+rVV10", "starting_structure": "a calculated one from the Alexandria database"}, "values": {"sites": {"Sn": {"isomer_shift_mm_per_s": 1.53, "quadrupole_splitting_mm_per_s": 0.09, "Vzz_1e21_V_per_m2": -1.1, "asymmetry": 0.0, "Vzz_axis": "along c", "contact_hyperfine_field_T": null}}}, "ground_state": {"method": "r²SCAN+rVV10", "program": "dft", "energy_above_hull_meV_per_atom": 48, "magnetic_order": "antiferromagnetic", "kind_of_order_is_decided_in_this_method": false}, "notes_on_the_results": {"notes": ["At Sn the calculation gives a contact hyperfine field of size 5.5 T.", "The remaining notes are on the crystal's structure and ground state.", "The magnetic order is undecided, since the lowest states are too close to rank with confidence.", "The magnetic order is in doubt, since the runs that ranked the orders may have filled the orbitals differently."]}, "run_times": {"this_property": ["r²SCAN+rVV10 single point with electric field gradients (30 atoms, 150 k-points, spin-polarised): 2.5 min on 16 vCPUs (Intel Xeon).", "r²SCAN+rVV10 single point with electric field gradients on a coarser k-mesh as a check (30 atoms, 72 k-points, spin-polarised): 94 s on 16 vCPUs (Intel Xeon).", "Together these used 64 vCPU-minutes."]}}